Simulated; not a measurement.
{"formula": "HgZnNi2F8", "space_group": "Cmmm", "property": "electric field gradients and quadrupole couplings", "method": {"name": "r²SCAN+U (U = 2.4 eV on Ni)", "program": "our DFT code", "known_error": "These runs use our DFT code's usual PAW data, as the ground state did."}, "notes": ["The gradients are for atoms at rest. Vzz is the tensor's principal value of largest size. A coupling is the size of eQVzz/h, for the isotope's tabulated quadrupole moment Q (Stone, IAEA, INDC(NDS)-0833, 2021). A site's number counts its element's sites in the structure's order.", "Spin–orbit coupling is left out, which can move the gradients at and beside Hg. In our tests it moved some heavy elements' by next to nothing, and Bi's in Bi₂Se₃ by over half.", "We haven't compared a gradient at Hg with measurement, so the known error doesn't cover it.", "The gradients are those of the magnetic state, whose order, uneven filling of the orbitals or slight distortion can give a site a gradient or an asymmetry that the structure's symmetry forbids. Where it makes a site's atoms differ, the largest is given. An NQR line leaves out the hyperfine field of that order, which would split it.", "The remaining notes are on the crystal's structure and ground state.", "In our tests on five chlorides and bromides, the gap in r²SCAN with a U was up to 1.5 eV too narrow. We have tested no fluoride, whose gap may be several eV too narrow.", "r²SCAN+U can choose the wrong magnetic order, or give one to a crystal that really has none."], "structure": {"cell": {"a": 6.785, "b": 6.874, "c": 6.454}, "sites": [["Hg", "2a", 0, 0, 0], ["Zn", "2d", 0, 0, 0.5], ["Ni", "4l", 0, 0.5, 0.261], ["F", "4i", 0, 0.3261, 0], ["F", "4j", 0, 0.3052, 0.5], ["F", "8o", 0.208, 0, 0.2783]], "relaxed_in": "r²SCAN+U (U = 2.4 eV on Ni)", "starting_structure": "a calculated one from the Alexandria database"}, "values": {"sites": {"Hg": {"Vzz_1e21_V_per_m2": 11.4, "asymmetry": 0.09, "Vzz_axis": "along a", "isotope": "201Hg", "quadrupole_coupling_size_MHz": 107, "highest_NQR_line_MHz": 53.3}, "Zn": {"Vzz_1e21_V_per_m2": 2.33, "asymmetry": 0.64, "isotope": "67Zn", "quadrupole_coupling_size_MHz": 6.88, "highest_NQR_line_MHz": 1.93}, "Ni": {"Vzz_1e21_V_per_m2": -2.71, "asymmetry": 0.11, "isotope": "61Ni", "quadrupole_coupling_size_MHz": 10.6, "highest_NQR_line_MHz": 5.32}, "F1": {"Vzz_1e21_V_per_m2": -8.65, "asymmetry": 0.03}, "F2": {"Vzz_1e21_V_per_m2": -9.68, "asymmetry": 0.24}, "F3": {"Vzz_1e21_V_per_m2": -8.97, "asymmetry": 0.73}}}, "ground_state": {"method": "r²SCAN+U", "program": "our DFT code", "energy_above_hull_meV_per_atom": 44, "magnetic_order": "antiferromagnetic"}, "notes_on_the_results": {"notes": ["The gradient at Ni is less sure than the known error says. In our repeats of gradients over 0.3 × 10²¹ V/m² that passed our other checks, our DFT code's and VASP's sizes differed by over a quarter at 17 of 48 sites of Ni, against 4% of the sites of most other elements."]}, "run_times": {"this_property": ["Our DFT code, r²SCAN+U single point with electric field gradients (24 atoms, 128 k-points, spin-polarised): 64 s on 16 vCPUs (Intel Xeon)."]}}